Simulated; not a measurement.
{"formula": "RbCaLaBr6", "space_group": "P-31c", "property": "orbital make-up of the electronic states", "method": {"name": "r²SCAN+rVV10, with Löwdin's projections of the states", "program": "our DFT code", "known_error": "In our tests on 61 crystals, our DFT code and VASP agreed within 0.05 eV on a centre and 1 point on a share nine times in ten, but another choice of orbitals often changes a share by 10 to 60% of itself, and typically moves a centre by 0.1 eV, or by 0.3 for an early metal's d and 0.7 for a metal's p."}, "notes": ["Our DFT code projects the states on free atoms' orbitals, made orthogonal by Löwdin's method, and our own script averages over energy, so counts and shares are approximate.", "A shell's centre is the mean energy of the middle 80% of its filled states, over all its element's atoms, and its marks are the means around their 10% and 90% points. Its count includes its share of the bonds, so a formally empty shell has one too.", "Energies are from the valence-band top, and states are counted down to −12 eV, or −17 for Rb 4p, La 5d and Br 4p. A shell may have gaps between its marks, so its centre is a mean and needn't be a level. Weight in a distant band can pull a mark far out, and the centre too.", "The shares of the highest filled and the lowest empty state are means over any states that are degenerate with them. Those within 0.3 eV can differ, since a flatter band nearby can outweigh that state.", "The rest of the states lies in shells that aren't named, such as most elements' outer s, or in no orbital, as between the atoms. Most metals' empty p shells aren't projected on, so their neighbours' counts and shares take in part of that weight.", "The empty d shell of Ca is projected on for the shares, and not for the counts.", "The d shells of Ca and La are wide enough to take in part of the neighbours' states, so their weight in the filled states can be too high.", "The f shell of La is empty in the free atom, so its count is mixed in from other states, and its weight in the filled states depends much on the projection.", "r²SCAN puts the empty f levels of La too low, so their share of the lowest empty states can be too high.", "These states are calculated without spin–orbit coupling, which would split Br 4p and Rb 4p.", "The remaining notes are on the crystal's structure and ground state.", "The gap of a halide in r²SCAN+rVV10 is typically 25 to 35% too narrow, by our tests."], "values": {"filled_shells": {"Rb 4p": {"electrons_per_atom": 6.0, "centre_eV": -8.68, "lower_mark_eV": -8.7, "upper_mark_eV": -8.7}, "La 5d": {"electrons_per_atom": 1.6, "centre_eV": null, "lower_mark_eV": null, "upper_mark_eV": -0.7}, "La 4f": {"electrons_per_atom": 0.2, "centre_eV": -0.48, "lower_mark_eV": -1.1, "upper_mark_eV": -0.1}, "Br 4p": {"electrons_per_atom": 5.6, "centre_eV": -0.84, "lower_mark_eV": -1.7, "upper_mark_eV": -0.2}}, "shares_within_0.3_eV_of_the_valence_band_top_percent": {"Br 4p": 97, "La 4f": 1, "La 5d": 1, "Ca 3d": 1, "the rest": 1}, "shares_within_0.3_eV_of_the_conduction_band_bottom_percent": {"La 4f": 96, "Br 4p": 1, "Ca 3d": 1, "the rest": 1}, "shares_of_the_highest_filled_state_percent": {"Br 4p": 98, "La 4f": 2, "the rest": 1}, "shares_of_the_lowest_empty_state_percent": {"La 4f": 98, "Ca 3d": 1, "the rest": 1}}, "structure": {"cell": {"a": 7.597, "c": 14.003}, "sites": [["Rb", "2b", 0, 0, 0], ["Ca", "2c", "1/3", "2/3", 0.25], ["La", "2d", "2/3", "1/3", 0.25], ["Br", "12i", 0.0058, 0.3776, 0.1308]], "relaxed_in": "r²SCAN+rVV10", "starting_structure": "a calculated one from the Alexandria database"}, "ground_state": {"method": "r²SCAN+rVV10", "program": "our DFT code", "energy_above_hull_meV_per_atom": 59, "magnetic_order": "none"}, "notes_on_the_results": {"notes": ["Part of La 5d lies far down, among the s bands, which pull its lower mark down to −12.5 eV, and can pull its centre too, which comes out at −2.40 eV, so neither is given as a value.", "The highest energy at which Rb 4p holds most of the states is −8.65 eV, and the next band begins 6.65 eV above that."]}, "run_times": {"this_property": ["Our DFT code, r²SCAN+rVV10 single point with density of states, 2 runs (18 atoms, 48 k-points, 324-point k-mesh for the density of states): 46 to 51 s each on 16 vCPUs (Intel Xeon).", "Of these, the runs added for the analysis of the shells (methods run: r²SCAN+rVV10) used 14 vCPU-minutes.", "Of these, the runs added for the analysis of the band edges (methods run: r²SCAN+rVV10) used 12 vCPU-minutes.", "A calculation may also rest on runs that weren't added for it."]}}